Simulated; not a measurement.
{"series": "Ions by the loss of Br from RuClₙBr, in the gas", "what_changes": "the number of Cl ligands, n", "about": "These values are gathered from the members' own records, and the series may have further members that aren't given here. A pair of members is compared in the methods that have both. The methods disagree on it if two put it in opposite orders, each by more than any stated margin, and it's otherwise too close to tell if one is within that margin. Signs are counted likewise. A percentage is null where the mean size is within the margin. Agreement between methods doesn't show that they're right.", "quantities": [{"quantity": "the threshold at 0 K of dissociative attachment, with the electron on what is lost, in eV", "methods_and_checks": ["A threshold is the least energy that an electron has to bring for the parts at rest, with no barrier or resonance calculated, and a negative one means that the step gives out energy. Single points in PySCF, in a triple-zeta basis with diffuse functions (quadruple zeta for CCSD(T)), on ωB97X-D3(BJ) structures, with a shared spin–orbit shift and, unless the value is vertical, zero-point energy. A member may never have been made. Each ion has the lowest form that any start reached. Other isomers weren't searched for, and may lie lower. Thresholds of attachment aren't checked against measurements."], "members": [{"member": "e⁻ + RuBr → Ru + Br⁻", "note": "The spin–orbit shift, which is only rough for a transition metal's ions, is 0.17 eV for this value. One determinant may give only part of the spin–orbit lowering of the free Ru, so thresholds that produce it may be too high.", "ωB97M-V": 0.16, "PBE0-D3(BJ)": -0.02, "r²SCAN-D4": -0.02, "B2GP-PLYP-D3(BJ)": 0.0, "CCSD(T)": -0.08}, {"member": "e⁻ + RuClBr → RuCl + Br⁻", "ωB97M-V": -0.06, "PBE0-D3(BJ)": 0.2, "r²SCAN-D4": 0.37, "B2GP-PLYP-D3(BJ)": 0.15, "CCSD(T)": 0.23}, {"member": "e⁻ + RuCl2Br → RuCl2 + Br⁻", "ωB97M-V": -1.49, "PBE0-D3(BJ)": -1.27, "r²SCAN-D4": -0.99, "B2GP-PLYP-D3(BJ)": -1.23, "CCSD(T)": -1.38}, {"member": "e⁻ + RuCl3Br → RuCl3 + Br⁻", "note": "The methods disagree on the spin of RuCl3Br: the quintet is lower in r²SCAN-D4, by up to 0.02 eV. The relaxed RuCl3Br is taken as the singlet in every method.", "ωB97M-V": -1.41, "PBE0-D3(BJ)": -1.28, "r²SCAN-D4": -1.17, "B2GP-PLYP-D3(BJ)": -1.0, "CCSD(T)": -1.32}], "agreement": {"margin": 0.05, "all methods": {"on_each_member's_sign": {"agree": 2, "disagree": 2}, "on_each_pair's_order": {"agree": 4, "disagree": 2}}, "PBE0-D3(BJ) against ωB97M-V": {"on_each_member's_sign": {"agree": 2, "disagree": 1, "too_close_to_tell": 1}, "on_each_pair's_order": {"agree": 4, "disagree": 1, "too_close_to_tell": 1}, "mean_difference": 0.107, "mean_absolute_difference_as_percent_of_the_mean_size": 25.3, "mean_absolute_difference_in_changes_between_members_as_percent_of_their_mean_size": 22.4}, "r²SCAN-D4 against ωB97M-V": {"on_each_member's_sign": {"agree": 2, "disagree": 1, "too_close_to_tell": 1}, "on_each_pair's_order": {"agree": 4, "disagree": 2}, "mean_difference": 0.247, "mean_absolute_difference_as_percent_of_the_mean_size": 43.3, "mean_absolute_difference_in_changes_between_members_as_percent_of_their_mean_size": 35.4}, "B2GP-PLYP-D3(BJ) against ωB97M-V": {"on_each_member's_sign": {"agree": 2, "disagree": 1, "too_close_to_tell": 1}, "on_each_pair's_order": {"agree": 5, "disagree": 1}, "mean_difference": 0.18, "mean_absolute_difference_as_percent_of_the_mean_size": 33.3, "mean_absolute_difference_in_changes_between_members_as_percent_of_their_mean_size": 27.9}, "CCSD(T) against ωB97M-V": {"on_each_member's_sign": {"agree": 2, "disagree": 2}, "on_each_pair's_order": {"agree": 5, "disagree": 1}, "mean_difference": 0.0625, "mean_absolute_difference_as_percent_of_the_mean_size": 23.4, "mean_absolute_difference_in_changes_between_members_as_percent_of_their_mean_size": 25.6}}}, {"quantity": "the threshold at 0 K of dissociative ionisation, in eV", "methods_and_checks": ["A threshold is the least energy that an electron has to bring for the parts at rest, with no barrier or resonance calculated, and a negative one means that the step gives out energy. Single points in PySCF, in a triple-zeta basis with diffuse functions (quadruple zeta for CCSD(T)), on ωB97X-D3(BJ) structures, with a shared spin–orbit shift and, unless the value is vertical, zero-point energy. A member may never have been made. Each ion has the lowest form that any start reached. Other isomers weren't searched for, and may lie lower. The check that follows covers only the members that are marked as within it. On 16 measured thresholds of dissociative ionisation (of halomethanes, three hydrides and three carbonyls), ωB97M-V is off by a mean of 0.25 eV (2.1%), which passes the limit of 3% that was set beforehand, as do its trends."], "members": [{"member": "e⁻ + RuBr → Ru⁺ + Br + 2 e⁻", "note": "The spin–orbit shift, which is only rough for a transition metal's ions, is 0.13 eV for this value. One determinant may give only part of the spin–orbit lowering of the free Ru⁺, so thresholds that produce it may be too high.", "ωB97M-V": 10.27, "PBE0-D3(BJ)": 10.56, "r²SCAN-D4": 10.82, "B2GP-PLYP-D3(BJ)": 10.39, "CCSD(T)": 10.39}, {"member": "e⁻ + RuClBr → RuCl⁺ + Br + 2 e⁻", "ωB97M-V": 11.48, "PBE0-D3(BJ)": 11.61, "r²SCAN-D4": 11.75, "B2GP-PLYP-D3(BJ)": 11.56, "CCSD(T)": 11.61}, {"member": "e⁻ + RuCl2Br → RuCl2⁺ + Br + 2 e⁻", "ωB97M-V": 11.52, "PBE0-D3(BJ)": 11.64, "r²SCAN-D4": 11.77, "B2GP-PLYP-D3(BJ)": 11.65, "CCSD(T)": 11.66}, {"member": "e⁻ + RuCl3Br → RuCl3⁺ + Br + 2 e⁻", "note": "The methods disagree on the spin of RuCl3Br: the quintet is lower in r²SCAN-D4, by up to 0.02 eV. The relaxed RuCl3Br is taken as the singlet in every method.", "ωB97M-V": 11.52, "PBE0-D3(BJ)": 11.47, "r²SCAN-D4": 11.41, "B2GP-PLYP-D3(BJ)": 11.53, "CCSD(T)": 11.45}], "agreement": {"margin": 0.05, "all methods": {"on_each_member's_sign": {"agree": 4, "disagree": 0}, "on_each_pair's_order": {"agree": 3, "disagree": 0, "too_close_to_tell": 3}}, "PBE0-D3(BJ) against ωB97M-V": {"on_each_member's_sign": {"agree": 4, "disagree": 0}, "on_each_pair's_order": {"agree": 3, "disagree": 0, "too_close_to_tell": 3}, "mean_difference": 0.123, "mean_absolute_difference_as_percent_of_the_mean_size": 1.3, "mean_absolute_difference_in_changes_between_members_as_percent_of_their_mean_size": 27.2}, "r²SCAN-D4 against ωB97M-V": {"on_each_member's_sign": {"agree": 4, "disagree": 0}, "on_each_pair's_order": {"agree": 3, "disagree": 0, "too_close_to_tell": 3}, "mean_difference": 0.24, "mean_absolute_difference_as_percent_of_the_mean_size": 2.6, "mean_absolute_difference_in_changes_between_members_as_percent_of_their_mean_size": 52.8}, "B2GP-PLYP-D3(BJ) against ωB97M-V": {"on_each_member's_sign": {"agree": 4, "disagree": 0}, "on_each_pair's_order": {"agree": 3, "disagree": 0, "too_close_to_tell": 3}, "mean_difference": 0.085, "mean_absolute_difference_as_percent_of_the_mean_size": 0.8, "mean_absolute_difference_in_changes_between_members_as_percent_of_their_mean_size": 10.6}, "CCSD(T) against ωB97M-V": {"on_each_member's_sign": {"agree": 4, "disagree": 0}, "on_each_pair's_order": {"agree": 3, "disagree": 0, "too_close_to_tell": 3}, "mean_difference": 0.08, "mean_absolute_difference_as_percent_of_the_mean_size": 1.0, "mean_absolute_difference_in_changes_between_members_as_percent_of_their_mean_size": 16.9}}}, {"quantity": "the threshold at 0 K of dissociative attachment, with the electron on what remains, in eV", "methods_and_checks": ["A threshold is the least energy that an electron has to bring for the parts at rest, with no barrier or resonance calculated, and a negative one means that the step gives out energy. Single points in PySCF, in a triple-zeta basis with diffuse functions (quadruple zeta for CCSD(T)), on ωB97X-D3(BJ) structures, with a shared spin–orbit shift and, unless the value is vertical, zero-point energy. A member may never have been made. Each ion has the lowest form that any start reached. Other isomers weren't searched for, and may lie lower. Thresholds of attachment aren't checked against measurements."], "members": [{"member": "e⁻ + RuBr → Ru⁻ + Br", "note": "One determinant may give only part of the spin–orbit lowering of the free Ru⁻, so thresholds that produce it may be too high.", "ωB97M-V": 2.45, "PBE0-D3(BJ)": 2.47, "r²SCAN-D4": 2.47, "B2GP-PLYP-D3(BJ)": 2.38, "CCSD(T)": 2.15}, {"member": "e⁻ + RuClBr → RuCl⁻ + Br", "ωB97M-V": 1.94, "PBE0-D3(BJ)": 2.14, "r²SCAN-D4": 2.18, "B2GP-PLYP-D3(BJ)": 1.99, "CCSD(T)": 1.92}, {"member": "e⁻ + RuCl2Br → RuCl2⁻ + Br", "ωB97M-V": -1.0, "PBE0-D3(BJ)": -0.48, "r²SCAN-D4": -0.13, "B2GP-PLYP-D3(BJ)": -0.67, "CCSD(T)": -0.77}, {"member": "e⁻ + RuCl3Br → RuCl3⁻ + Br", "note": "The methods disagree on the spin of RuCl3Br: the quintet is lower in r²SCAN-D4, by up to 0.02 eV. The relaxed RuCl3Br is taken as the singlet in every method. CCSD(T) is unsure, since its triples move it by 0.85 eV for this value.", "ωB97M-V": -2.04, "PBE0-D3(BJ)": -1.6, "r²SCAN-D4": -1.22, "B2GP-PLYP-D3(BJ)": -1.43, "CCSD(T)": -1.88}], "agreement": {"margin": 0.05, "all methods": {"on_each_member's_sign": {"agree": 4, "disagree": 0}, "on_each_pair's_order": {"agree": 6, "disagree": 0}}, "PBE0-D3(BJ) against ωB97M-V": {"on_each_member's_sign": {"agree": 4, "disagree": 0}, "on_each_pair's_order": {"agree": 6, "disagree": 0}, "mean_difference": 0.295, "mean_absolute_difference_as_percent_of_the_mean_size": 15.9, "mean_absolute_difference_in_changes_between_members_as_percent_of_their_mean_size": 10.6}, "r²SCAN-D4 against ωB97M-V": {"on_each_member's_sign": {"agree": 4, "disagree": 0}, "on_each_pair's_order": {"agree": 6, "disagree": 0}, "mean_difference": 0.488, "mean_absolute_difference_as_percent_of_the_mean_size": 26.2, "mean_absolute_difference_in_changes_between_members_as_percent_of_their_mean_size": 19.1}, "B2GP-PLYP-D3(BJ) against ωB97M-V": {"on_each_member's_sign": {"agree": 4, "disagree": 0}, "on_each_pair's_order": {"agree": 6, "disagree": 0}, "mean_difference": 0.23, "mean_absolute_difference_as_percent_of_the_mean_size": 14.3, "mean_absolute_difference_in_changes_between_members_as_percent_of_their_mean_size": 14.1}, "CCSD(T) against ωB97M-V": {"on_each_member's_sign": {"agree": 4, "disagree": 0}, "on_each_pair's_order": {"agree": 6, "disagree": 0}, "mean_difference": 0.0175, "mean_absolute_difference_as_percent_of_the_mean_size": 9.6, "mean_absolute_difference_in_changes_between_members_as_percent_of_their_mean_size": 10.8}}}]}